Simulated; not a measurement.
{"formula": "BaAu12", "space_group": "I4/mmm", "property": "Bader charges", "method": {"name": "r²SCAN, with Bader's analysis of the density", "program": "our DFT code", "known_error": "In our tests on over 100 crystals, our DFT code's and VASP's mean charges of an element differed by 0.01 e in the median, and by about 0.3 e at most, in perchlorates, where our DFT code's match a calculation with all the electrons."}, "notes": ["A Bader charge is not an oxidation state: in a salt it's usually smaller, and in an alloy it also counts how the atoms share the space.", "Our own script averages the atoms' charges, and gives any maximum of the density on a bond between two like atoms of a non-metal or metalloid to those atoms.", "Electrons between the atoms, as in an electride, count as an atom's unless the density has a maximum there.", "The values leave out spin–orbit coupling."], "values": {"mean_charges_e": {"Ba": 1.42, "Au": -0.12}, "mean_basin_volumes_Å3": {"Ba": 23.5, "Au": 19.4}}, "structure": {"cell": {"a": 9.492, "c": 5.7}, "sites": [["Ba", "2a", 0, 0, 0], ["Au", "8f", 0.25, 0.25, 0.25], ["Au", "8i", 0.3516, 0, 0], ["Au", "8j", 0.2784, 0.5, 0]], "relaxed_in": "r²SCAN", "starting_structure": "a calculated one from the Alexandria database"}, "ground_state": {"method": "r²SCAN", "program": "our DFT code", "energy_above_hull_meV_per_atom": 15, "magnetic_order": "none"}, "run_times": {"this_property": ["Our DFT code, r²SCAN single point with Bader charges (13 atoms, 360 k-points): 46 s on 4 vCPUs (AMD EPYC)."]}}